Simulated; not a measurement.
{"material": "amorphous Mg₀.₅Si₀.₅O₀.₉₁N₀.₃₉ on GaN", "family": "amorphous insulators on GaN and silicon carbide", "design": {"channel": "GaN", "host": "Mg", "guest": "Si", "share": 0.5, "nitrogen": 0.3}, "what": "one periodic stack of amorphous Mg₀.₅Si₀.₅O₀.₉₁N₀.₃₉ and GaN(0001), with two interfaces", "formula": "Ga120Mg30H18N146O60Si30", "method": "Quenched from the melt with the learned potential PET-MAD, and partly relaxed in r²SCAN with the channel's inner planes held. The barriers use this stack's line-up, HSE06 edges for the channel, and dielectric-dependent PBE0 edges for the vibrating glass. The channel is two mirrored halves, whose backs are capped with hydrogen and face each other across a gap.", "check_against_measurements": {"summary": "Barriers for holes were compared with 18 photoemission values from three groups, mostly of simple oxides on GaN. A change of insulator within one group's values was 0.63 eV off, against 1.03 eV for predicting no change, but among the metal oxides alone it was hardly better than predicting no change. Barriers for electrons failed the same check (1.6 eV off, no better than no change), and oxynitrides, the interface's own dipole and the other properties are unchecked.", "properties": {"barrier for holes": {"bar": "missed, with an error in a change of 0.63 eV, where 0.5 was allowed and predicting no change gives 1.03", "least_change_taken_as_resolved": "0.65 eV"}}, "failed": {"barrier for electrons": "an error in a change of 1.63 eV, against a bar of 0.50 and 1.60 for predicting no change"}}, "known_limit": "Against 12 measured cases on GaN and SiC, ten of this method's conduction edges were within about 0.8 eV, as often high as low. MgO's was about 3 eV too low, and that of an oxide of Al and Ti 1.5 eV too high. So a change in the barrier for electrons between insulators was no better than predicting none.", "caveats": ["By our own rule, a cell is partly crystallised if its cations' strongest Bragg peak is over half a perfect crystal's. Glassy ones have 0.15 to 0.4 of it, and some lie between.", "The hybrid's gaps of these glasses can miss those of real films by about 2 eV either way. Silica's is 9.9 eV against a measured 8.9 (Afanas'ev and Stesmans, 2000), and MgO's barriers on GaN are 2.3 eV for holes and 0.1 for electrons, against a measured 1.2 and 2.8 (Supardan and colleagues, 2019)."], "why_null": "On GaN, this method put the conduction edge about 3 eV too low for MgO, and 1.5 eV too high for an oxide of Al and Ti, so it gives no barrier for electrons for insulators like those.", "against_photoemission": "This very pair wasn't compared. In the check's MgO on GaN, the insulator's conduction edge over the channel's valence edge is 2.91 eV below one group's measured value, and the barrier for holes is 1.12 eV above one group's measured value. In the check's SiO₂ on GaN, the barrier for holes is within 0.1 eV of the median of 2 series of measurements (whose values span 1.2 eV). Nitrogen moves the valence edge, and this design may miss by another amount.", "quench_ps": 13.8, "partly_crystallised": false, "strongest_bragg_peak_of_the_cations": 0.204, "barriers_ev": {"electrons": null, "holes": 0.37}, "r2scan_gap_at_one_k_point_ev": 1.482, "largest_force_left_ev_angstrom": 0.093, "structure_from_learned_potential": {"lattice_angstrom": [[9.567, 5.524, 0.0], [-9.567, 5.524, 0.0], [0.0, 0.0, 47.834]], "sites_fractional": [["Ga", 0.9962, 0.499, 0.5843], ["Ga", 0.1707, 0.8378, 0.5859], ["Ga", 0.0051, 0.0028, 0.5864], ["Ga", 0.1601, 0.3367, 0.587], ["Ga", 0.3282, 0.6661, 0.5856], ["Ga", 0.3272, 0.1664, 0.588], ["Ga", 0.4943, 0.4998, 0.5883], ["Ga", 0.6676, 0.8358, 0.5875], ["Ga", 0.5005, 0.0049, 0.5857], ["Ga", 0.6634, 0.3344, 0.5833], ["Ga", 0.8344, 0.668, 0.5843], ["Ga", 0.8328, 0.1708, 0.5862], ["N", 0.1622, 0.6661, 0.573], ["N", 0.3352, 0.0053, 0.5721], ["N", 0.1647, 0.1708, 0.573], ["N", 0.3303, 0.5017, 0.5729], ["N", 0.5001, 0.8343, 0.5739], ["N", 0.4947, 0.3341, 0.5736], ["N", 0.6649, 0.6676, 0.5743], ["N", 0.8346, 0.0021, 0.5747], ["N", 0.6692, 0.1707, 0.5718], ["N", 0.8319, 0.5015, 0.5719], ["N", 0.0007, 0.8341, 0.5725], ["N", 0.9946, 0.3342, 0.5718], ["Ga", 0.1664, 0.667, 0.5319], ["Ga", 0.3339, 0.0015, 0.532], ["Ga", 0.167, 0.1675, 0.5325], ["Ga", 0.3329, 0.4998, 0.5324], ["Ga", 0.5002, 0.8336, 0.5326], ["Ga", 0.4978, 0.333, 0.5325], ["Ga", 0.6654, 0.6663, 0.5326], ["Ga", 0.8338, 0.0003, 0.5327], ["Ga", 0.6673, 0.1669, 0.5315], ["Ga", 0.8334, 0.5001, 0.5312], ["Ga", 0.0007, 0.8338, 0.5319], ["Ga", 0.9997, 0.333, 0.5316], ["N", 0.0, 0.5, 0.5189], ["N", 0.1667, 0.8333, 0.5189], ["N", 0.0, 0.0, 0.5189], ["N", 0.1667, 0.3333, 0.5189], ["N", 0.3333, 0.6667, 0.5189], ["N", 0.3333, 0.1667, 0.5189], ["N", 0.5, 0.5, 0.5189], ["N", 0.6667, 0.8333, 0.5189], ["N", 0.5, 0.0, 0.5189], ["N", 0.6667, 0.3333, 0.5189], ["N", 0.8333, 0.6667, 0.5189], ["N", 0.8333, 0.1667, 0.5189], ["Ga", 0.0, 0.5, 0.478], ["Ga", 0.1667, 0.8333, 0.478], ["Ga", 0.0, 0.0, 0.478], ["Ga", 0.1667, 0.3333, 0.478], ["Ga", 0.3333, 0.6667, 0.478], ["Ga", 0.3333, 0.1667, 0.478], ["Ga", 0.5, 0.5, 0.478], ["Ga", 0.6667, 0.8333, 0.478], ["Ga", 0.5, 0.0, 0.478], ["Ga", 0.6667, 0.3333, 0.478], ["Ga", 0.8333, 0.6667, 0.478], ["Ga", 0.8333, 0.1667, 0.478], ["N", 0.1667, 0.6667, 0.4646], ["N", 0.3333, 1.0, 0.4646], ["N", 0.1667, 0.1667, 0.4646], ["N", 0.3333, 0.5, 0.4646], ["N", 0.5, 0.8333, 0.4646], ["N", 0.5, 0.3333, 0.4646], ["N", 0.6667, 0.6667, 0.4646], ["N", 0.8333, 1.0, 0.4646], ["N", 0.6667, 0.1667, 0.4646], ["N", 0.8333, 0.5, 0.4646], ["N", 0.0, 0.8333, 0.4646], ["N", 1.0, 0.3333, 0.4646], ["Ga", 0.1667, 0.6667, 0.4237], ["Ga", 0.3333, 1.0, 0.4237], ["Ga", 0.1667, 0.1667, 0.4237], ["Ga", 0.3333, 0.5, 0.4237], ["Ga", 0.5, 0.8333, 0.4237], ["Ga", 0.5, 0.3333, 0.4237], ["Ga", 0.6667, 0.6667, 0.4237], ["Ga", 0.8333, 1.0, 0.4237], ["Ga", 0.6667, 0.1667, 0.4237], ["Ga", 0.8333, 0.5, 0.4237], ["Ga", 0.0, 0.8333, 0.4237], ["Ga", 1.0, 0.3333, 0.4237], ["N", 0.0, 0.5, 0.4103], ["N", 0.1667, 0.8333, 0.4103], ["N", 0.0, 0.0, 0.4103], ["N", 0.1667, 0.3333, 0.4103], ["N", 0.3333, 0.6667, 0.4103], ["N", 0.3333, 0.1667, 0.4103], ["N", 0.5, 0.5, 0.4103], ["N", 0.6667, 0.8333, 0.4103], ["N", 0.5, 0.0, 0.4103], ["N", 0.6667, 0.3333, 0.4103], ["N", 0.8333, 0.6667, 0.4103], ["N", 0.8333, 0.1667, 0.4103], ["Ga", 0.0, 0.5, 0.3694], ["Ga", 0.1667, 0.8333, 0.3694], ["Ga", 0.0, 0.0, 0.3694], ["Ga", 0.1667, 0.3333, 0.3694], ["Ga", 0.3333, 0.6667, 0.3694], ["Ga", 0.3333, 0.1667, 0.3694], ["Ga", 0.5, 0.5, 0.3694], ["Ga", 0.6667, 0.8333, 0.3694], ["Ga", 0.5, 0.0, 0.3694], ["Ga", 0.6667, 0.3333, 0.3694], ["Ga", 0.8333, 0.6667, 0.3694], ["Ga", 0.8333, 0.1667, 0.3694], ["N", 0.1667, 0.6667, 0.356], ["N", 0.3333, 1.0, 0.356], ["N", 0.1667, 0.1667, 0.356], ["N", 0.3333, 0.5, 0.356], ["N", 0.5, 0.8333, 0.356], ["N", 0.5, 0.3333, 0.356], ["N", 0.6667, 0.6667, 0.356], ["N", 0.8333, 1.0, 0.356], ["N", 0.6667, 0.1667, 0.356], ["N", 0.8333, 0.5, 0.356], ["N", 0.0, 0.8333, 0.356], ["N", 1.0, 0.3333, 0.356], ["H", 0.3333, 1.0, 0.3347], ["H", 0.1667, 0.1667, 0.3347], ["H", 0.3333, 0.5, 0.3347], ["H", 0.5, 0.8333, 0.3347], ["H", 0.6667, 0.6667, 0.3347], ["H", 0.6667, 0.1667, 0.3347], ["H", 0.8333, 0.5, 0.3347], ["H", 0.0, 0.8333, 0.3347], ["H", 1.0, 0.3333, 0.3347], ["Ga", 0.0052, 0.5021, 0.0066], ["Ga", 0.1717, 0.8362, 0.9972], ["Ga", 0.0015, 0.9975, 0.0049], ["Ga", 0.174, 0.3416, 0.0019], ["Ga", 0.34, 0.6694, 0.9993], ["Ga", 0.3372, 0.1698, 0.9993], ["Ga", 0.508, 0.5101, 0.9992], ["Ga", 0.6695, 0.8362, 0.9995], ["Ga", 0.5044, 0.0003, 0.0], ["Ga", 0.6692, 0.3292, 0.0001], ["Ga", 0.8285, 0.6576, 0.9984], ["Ga", 0.8486, 0.1735, 0.9952], ["N", 0.172, 0.6699, 0.0132], ["N", 0.3343, 0.0014, 0.0137], ["N", 0.1677, 0.1678, 0.0129], ["N", 0.3408, 0.5052, 0.0142], ["N", 0.5056, 0.8357, 0.0142], ["N", 0.5054, 0.34, 0.013], ["N", 0.6739, 0.673, 0.0137], ["N", 0.8371, 0.0025, 0.0122], ["N", 0.6777, 0.1647, 0.0129], ["N", 0.836, 0.4972, 0.0138], ["N", 0.9997, 0.8277, 0.0113], ["N", 0.005, 0.3356, 0.0143], ["Ga", 0.1696, 0.6689, 0.0546], ["Ga", 0.3339, 0.0003, 0.0539], ["Ga", 0.1685, 0.1677, 0.0548], ["Ga", 0.3355, 0.5019, 0.0545], ["Ga", 0.5009, 0.8342, 0.0543], ["Ga", 0.5009, 0.3347, 0.0538], ["Ga", 0.6672, 0.6675, 0.0542], ["Ga", 0.8318, 0.0005, 0.0541], ["Ga", 0.6682, 0.1658, 0.0535], ["Ga", 0.8318, 0.4991, 0.055], ["Ga", 0.0001, 0.8308, 0.054], ["Ga", 0.9994, 0.3315, 0.0551], ["N", 0.0, 0.5, 0.0677], ["N", 0.1667, 0.8333, 0.0677], ["N", 0.0, 0.0, 0.0677], ["N", 0.1667, 0.3333, 0.0677], ["N", 0.3333, 0.6667, 0.0677], ["N", 0.3333, 0.1667, 0.0677], ["N", 0.5, 0.5, 0.0677], ["N", 0.6667, 0.8333, 0.0677], ["N", 0.5, 0.0, 0.0677], ["N", 0.6667, 0.3333, 0.0677], ["N", 0.8333, 0.6667, 0.0677], ["N", 0.8333, 0.1667, 0.0677], ["Ga", 0.0, 0.5, 0.1086], ["Ga", 0.1667, 0.8333, 0.1086], ["Ga", 0.0, 0.0, 0.1086], ["Ga", 0.1667, 0.3333, 0.1086], ["Ga", 0.3333, 0.6667, 0.1086], ["Ga", 0.3333, 0.1667, 0.1086], ["Ga", 0.5, 0.5, 0.1086], ["Ga", 0.6667, 0.8333, 0.1086], ["Ga", 0.5, 0.0, 0.1086], ["Ga", 0.6667, 0.3333, 0.1086], ["Ga", 0.8333, 0.6667, 0.1086], ["Ga", 0.8333, 0.1667, 0.1086], ["N", 0.1667, 0.6667, 0.122], ["N", 0.3333, 1.0, 0.122], ["N", 0.1667, 0.1667, 0.122], ["N", 0.3333, 0.5, 0.122], ["N", 0.5, 0.8333, 0.122], ["N", 0.5, 0.3333, 0.122], ["N", 0.6667, 0.6667, 0.122], ["N", 0.8333, 1.0, 0.122], ["N", 0.6667, 0.1667, 0.122], ["N", 0.8333, 0.5, 0.122], ["N", 0.0, 0.8333, 0.122], ["N", 1.0, 0.3333, 0.122], ["Ga", 0.1667, 0.6667, 0.1629], ["Ga", 0.3333, 1.0, 0.1629], ["Ga", 0.1667, 0.1667, 0.1629], ["Ga", 0.3333, 0.5, 0.1629], ["Ga", 0.5, 0.8333, 0.1629], ["Ga", 0.5, 0.3333, 0.1629], ["Ga", 0.6667, 0.6667, 0.1629], ["Ga", 0.8333, 1.0, 0.1629], ["Ga", 0.6667, 0.1667, 0.1629], ["Ga", 0.8333, 0.5, 0.1629], ["Ga", 0.0, 0.8333, 0.1629], ["Ga", 1.0, 0.3333, 0.1629], ["N", 0.0, 0.5, 0.1763], ["N", 0.1667, 0.8333, 0.1763], ["N", 0.0, 0.0, 0.1763], ["N", 0.1667, 0.3333, 0.1763], ["N", 0.3333, 0.6667, 0.1763], ["N", 0.3333, 0.1667, 0.1763], ["N", 0.5, 0.5, 0.1763], ["N", 0.6667, 0.8333, 0.1763], ["N", 0.5, 0.0, 0.1763], ["N", 0.6667, 0.3333, 0.1763], ["N", 0.8333, 0.6667, 0.1763], ["N", 0.8333, 0.1667, 0.1763], ["Ga", 0.0, 0.5, 0.2172], ["Ga", 0.1667, 0.8333, 0.2172], ["Ga", 0.0, 0.0, 0.2172], ["Ga", 0.1667, 0.3333, 0.2172], ["Ga", 0.3333, 0.6667, 0.2172], ["Ga", 0.3333, 0.1667, 0.2172], ["Ga", 0.5, 0.5, 0.2172], ["Ga", 0.6667, 0.8333, 0.2172], ["Ga", 0.5, 0.0, 0.2172], ["Ga", 0.6667, 0.3333, 0.2172], ["Ga", 0.8333, 0.6667, 0.2172], ["Ga", 0.8333, 0.1667, 0.2172], ["N", 0.1667, 0.6667, 0.2306], ["N", 0.3333, 1.0, 0.2306], ["N", 0.1667, 0.1667, 0.2306], ["N", 0.3333, 0.5, 0.2306], ["N", 0.5, 0.8333, 0.2306], ["N", 0.5, 0.3333, 0.2306], ["N", 0.6667, 0.6667, 0.2306], ["N", 0.8333, 1.0, 0.2306], ["N", 0.6667, 0.1667, 0.2306], ["N", 0.8333, 0.5, 0.2306], ["N", 0.0, 0.8333, 0.2306], ["N", 1.0, 0.3333, 0.2306], ["H", 0.3333, 1.0, 0.2519], ["H", 0.1667, 0.1667, 0.2519], ["H", 0.3333, 0.5, 0.2519], ["H", 0.5, 0.8333, 0.2519], ["H", 0.6667, 0.6667, 0.2519], ["H", 0.6667, 0.1667, 0.2519], ["H", 0.8333, 0.5, 0.2519], ["H", 0.0, 0.8333, 0.2519], ["H", 1.0, 0.3333, 0.2519], ["O", 0.4831, 0.2207, 0.8746], ["Mg", 0.2981, 0.3352, 0.6415], ["Si", 0.3423, 0.8368, 0.9483], ["Si", 0.9894, 0.3294, 0.6388], ["O", 0.417, 0.4766, 0.7915], ["N", 0.0659, 0.782, 0.7318], ["Si", 0.5085, 0.6964, 0.9471], ["Mg", 0.6565, 0.4006, 0.6956], ["Mg", 0.4893, 0.6753, 0.6412], ["N", 0.2017, 0.8604, 0.6246], ["O", 0.4098, 0.0781, 0.7195], ["N", 0.6711, 0.6982, 0.796], ["O", 0.3993, 0.867, 0.6625], ["O", 0.5792, 0.0436, 0.7657], ["Mg", 0.3632, 0.3649, 0.9427], ["Si", 0.1391, 0.2056, 0.7433], ["Mg", 0.4993, 0.6421, 0.7646], ["O", 0.2037, 0.9742, 0.9109], ["N", 0.478, 0.9975, 0.9604], ["Mg", 0.5908, 0.5774, 0.8863], ["Si", 0.6573, 0.5525, 0.9404], ["O", 0.2143, 0.7883, 0.8052], ["Mg", 0.8494, 0.824, 0.6425], ["N", 0.0967, 0.1849, 0.7772], ["N", 0.5086, 0.7084, 0.6842], ["N", 0.0433, 0.4177, 0.9193], ["Si", 0.7893, 0.7291, 0.7692], ["O", 0.524, 0.1549, 0.9189], ["Mg", 0.0428, 0.4138, 0.8454], ["Mg", 0.3805, 0.025, 0.8924], ["O", 0.999, 0.043, 0.8805], ["Si", 0.949, 0.9306, 0.8526], ["Si", 0.4535, 0.8249, 0.6911], ["Mg", 0.2021, 0.9601, 0.8103], ["O", 0.906, 0.7764, 0.8605], ["Si", 0.0405, 0.0032, 0.6895], ["Mg", 0.9063, 0.3146, 0.7233], ["N", 0.6948, 0.2437, 0.722], ["O", 0.3328, 0.8198, 0.9141], ["Si", 0.6417, 0.2015, 0.7557], ["O", 0.6921, 0.7341, 0.7431], ["O", 0.6097, 0.4432, 0.8164], ["O", 0.3332, 0.7809, 0.714], ["N", 0.4944, 0.5993, 0.844], ["Mg", 0.5021, 0.1829, 0.6382], ["O", 0.3561, 0.7107, 0.7743], ["O", 0.5531, 0.9292, 0.8167], ["Mg", 0.4101, 0.916, 0.7869], ["O", 0.946, 0.4623, 0.6257], ["N", 0.1834, 0.8185, 0.9584], ["O", 0.5657, 0.5153, 0.698], ["Si", 0.0842, 0.9173, 0.7507], ["N", 0.049, 0.0071, 0.8243], ["Si", 0.5496, 0.5516, 0.8137], ["Mg", 0.2012, 0.8417, 0.6988], ["N", 0.3465, 0.1804, 0.9599], ["Mg", 0.1664, 0.0896, 0.9357], ["O", 0.74, 0.6783, 0.9167], ["Si", 0.98, 0.6229, 0.7474], ["Si", 0.0942, 0.8381, 0.9304], ["O", 0.6784, 0.8417, 0.628], ["Si", 0.3652, 0.1454, 0.7471], ["Mg", 0.9924, 0.5294, 0.6823], ["O", 0.6616, 0.8316, 0.9595], ["O", 0.5596, 0.2129, 0.676], ["O", 0.7693, 0.2956, 0.7769], ["Mg", 0.2492, 0.6199, 0.7388], ["O", 0.7954, 0.9445, 0.8536], ["N", 0.3096, 0.1565, 0.6282], ["O", 0.8456, 0.1859, 0.627], ["O", 0.3221, 0.6862, 0.6248], ["O", 0.6704, 0.3621, 0.6227], ["O", 0.8304, 0.0242, 0.7988], ["Si", 0.3175, 0.5443, 0.8456], ["O", 0.3989, 0.0441, 0.821], ["Si", 0.4832, 0.1548, 0.9518], ["N", 0.9989, 0.3514, 0.6745], ["O", 0.5112, 0.6934, 0.913], ["O", 0.9733, 0.4977, 0.8728], ["O", 0.775, 0.577, 0.9636], ["Mg", 0.4488, 0.7887, 0.8874], ["O", 0.8379, 0.6452, 0.6242], ["N", 0.5504, 0.4101, 0.9204], ["N", 0.9289, 0.2385, 0.8726], ["O", 0.0803, 0.1585, 0.6777], ["Mg", 0.6779, 0.8532, 0.8199], ["O", 0.2897, 0.417, 0.6818], ["O", 0.027, 0.6999, 0.9114], ["O", 0.8117, 0.4978, 0.6691], ["Si", 0.4319, 0.5404, 0.6998], ["O", 0.5429, 0.0474, 0.6222], ["Si", 0.5591, 0.1235, 0.7027], ["O", 0.0677, 0.0331, 0.7255], ["O", 0.1536, 0.2474, 0.9219], ["Mg", 0.7162, 0.1406, 0.9339], ["O", 0.2218, 0.3697, 0.8497], ["Mg", 0.6056, 0.3191, 0.8441], ["Mg", 0.8826, 0.6223, 0.8827], ["Mg", 0.703, 0.7422, 0.7036], ["Mg", 0.6741, 0.017, 0.6418], ["Si", 0.1769, 0.9919, 0.639], ["Mg", 0.8106, 0.8749, 0.93], ["Si", 0.2108, 0.651, 0.7939], ["O", 0.2846, 0.6202, 0.8713], ["Si", 0.8543, 0.0653, 0.8791], ["Si", 0.0579, 0.3068, 0.9417], ["N", 0.1494, 0.9609, 0.674], ["N", 0.135, 0.3489, 0.625], ["Si", 0.8121, 0.4927, 0.6356], ["O", 0.0233, 0.9686, 0.6248], ["N", 0.9483, 0.8874, 0.7722], ["O", 0.9974, 0.9051, 0.9431], ["N", 0.0852, 0.2997, 0.7247], ["Mg", 0.2238, 0.3527, 0.8025], ["O", 0.6639, 0.1823, 0.8335], ["O", 0.7566, 0.3056, 0.9049], ["Si", 0.1141, 0.3116, 0.6899], ["O", 0.3039, 0.2466, 0.7366], ["Si", 0.2582, 0.7689, 0.6434], ["O", 0.5847, 0.9902, 0.6955], ["O", 0.0916, 0.5879, 0.7675], ["N", 0.9003, 0.1898, 0.9569], ["O", 0.3799, 0.5532, 0.7305], ["N", 0.3708, 0.7064, 0.9605], ["O", 0.4809, 0.9587, 0.868], ["Si", 0.9181, 0.3614, 0.8942], ["Mg", 0.1294, 0.2503, 0.8814], ["N", 0.2453, 0.0122, 0.7662], ["O", 0.8737, 0.8844, 0.6831], ["Si", 0.9796, 0.0311, 0.7938], ["O", 0.7624, 0.0081, 0.9072], ["O", 0.692, 0.4606, 0.8752], ["O", 0.9669, 0.5128, 0.7224], ["O", 0.6382, 0.2717, 0.9635], ["Si", 0.5197, 0.0296, 0.8374], ["Mg", 0.7223, 0.1163, 0.7994], ["Si", 0.6015, 0.3194, 0.8986], ["N", 0.2005, 0.5279, 0.8167], ["Mg", 0.7016, 0.4294, 0.7839], ["O", 0.5218, 0.2511, 0.7614], ["O", 0.1906, 0.377, 0.9642], ["N", 0.8327, 0.5996, 0.7633], ["Mg", 0.1513, 0.6201, 0.9025], ["N", 0.5171, 0.5535, 0.9596], ["O", 0.1488, 0.686, 0.6681], ["O", 0.4679, 0.5028, 0.6261]]}, "structure_after_r2scan": {"lattice_angstrom": [[9.567, 5.524, 0.0], [-9.567, 5.524, 0.0], [0.0, 0.0, 47.834]], "sites_fractional": [["Ga", 0.9942, 0.4963, 0.5847], ["Ga", 0.1689, 0.8352, 0.5865], ["Ga", 0.0037, 0.0006, 0.587], ["Ga", 0.1595, 0.3343, 0.5869], ["Ga", 0.3256, 0.6636, 0.5861], ["Ga", 0.3252, 0.1633, 0.5886], ["Ga", 0.4927, 0.4974, 0.5887], ["Ga", 0.6657, 0.8335, 0.588], ["Ga", 0.4992, 0.0023, 0.5863], ["Ga", 0.6621, 0.3326, 0.5838], ["Ga", 0.8331, 0.6657, 0.5849], ["Ga", 0.8321, 0.169, 0.5864], ["N", 0.1604, 0.664, 0.5731], ["N", 0.3339, 0.0026, 0.5724], ["N", 0.1634, 0.1677, 0.5731], ["N", 0.3297, 0.5006, 0.5729], ["N", 0.4983, 0.8319, 0.5742], ["N", 0.4933, 0.3318, 0.5738], ["N", 0.664, 0.6658, 0.5745], ["N", 0.8334, 0.0001, 0.5749], ["N", 0.668, 0.1689, 0.5721], ["N", 0.8305, 0.4997, 0.572], ["N", 0.9993, 0.8322, 0.5728], ["N", 0.9935, 0.3327, 0.5718], ["Ga", 0.1661, 0.6667, 0.5321], ["Ga", 0.3339, 0.0013, 0.5323], ["Ga", 0.1668, 0.167, 0.5326], ["Ga", 0.3329, 0.4999, 0.5326], ["Ga", 0.5, 0.8333, 0.5328], ["Ga", 0.4976, 0.3328, 0.5328], ["Ga", 0.6654, 0.6662, 0.5329], ["Ga", 0.8338, 0.0001, 0.533], ["Ga", 0.6671, 0.1668, 0.5319], ["Ga", 0.8333, 0.5, 0.5314], ["Ga", 0.0005, 0.8336, 0.5322], ["Ga", 0.9995, 0.3329, 0.5317], ["N", 0.0, 0.5, 0.5189], ["N", 0.1667, 0.8333, 0.5189], ["N", 0.0, 0.0, 0.5189], ["N", 0.1667, 0.3333, 0.5189], ["N", 0.3333, 0.6667, 0.5189], ["N", 0.3333, 0.1667, 0.5189], ["N", 0.5, 0.5, 0.5189], ["N", 0.6667, 0.8333, 0.5189], ["N", 0.5, 0.0, 0.5189], ["N", 0.6667, 0.3333, 0.5189], ["N", 0.8333, 0.6667, 0.5189], ["N", 0.8333, 0.1667, 0.5189], ["Ga", 0.0, 0.5, 0.478], ["Ga", 0.1667, 0.8333, 0.478], ["Ga", 0.0, 0.0, 0.478], ["Ga", 0.1667, 0.3333, 0.478], ["Ga", 0.3333, 0.6667, 0.478], ["Ga", 0.3333, 0.1667, 0.478], ["Ga", 0.5, 0.5, 0.478], ["Ga", 0.6667, 0.8333, 0.478], ["Ga", 0.5, 0.0, 0.478], ["Ga", 0.6667, 0.3333, 0.478], ["Ga", 0.8333, 0.6667, 0.478], ["Ga", 0.8333, 0.1667, 0.478], ["N", 0.1667, 0.6667, 0.4646], ["N", 0.3333, 1.0, 0.4646], ["N", 0.1667, 0.1667, 0.4646], ["N", 0.3333, 0.5, 0.4646], ["N", 0.5, 0.8333, 0.4646], ["N", 0.5, 0.3333, 0.4646], ["N", 0.6667, 0.6667, 0.4646], ["N", 0.8333, 1.0, 0.4646], ["N", 0.6667, 0.1667, 0.4646], ["N", 0.8333, 0.5, 0.4646], ["N", 0.0, 0.8333, 0.4646], ["N", 1.0, 0.3333, 0.4646], ["Ga", 0.1667, 0.6667, 0.4237], ["Ga", 0.3333, 1.0, 0.4237], ["Ga", 0.1667, 0.1667, 0.4237], ["Ga", 0.3333, 0.5, 0.4237], ["Ga", 0.5, 0.8333, 0.4237], ["Ga", 0.5, 0.3333, 0.4237], ["Ga", 0.6667, 0.6667, 0.4237], ["Ga", 0.8333, 1.0, 0.4237], ["Ga", 0.6667, 0.1667, 0.4237], ["Ga", 0.8333, 0.5, 0.4237], ["Ga", 0.0, 0.8333, 0.4237], ["Ga", 1.0, 0.3333, 0.4237], ["N", 0.0, 0.5, 0.4103], ["N", 0.1667, 0.8333, 0.4103], ["N", 0.0, 0.0, 0.4103], ["N", 0.1667, 0.3333, 0.4103], ["N", 0.3333, 0.6667, 0.4103], ["N", 0.3333, 0.1667, 0.4103], ["N", 0.5, 0.5, 0.4103], ["N", 0.6667, 0.8333, 0.4103], ["N", 0.5, 0.0, 0.4103], ["N", 0.6667, 0.3333, 0.4103], ["N", 0.8333, 0.6667, 0.4103], ["N", 0.8333, 0.1667, 0.4103], ["Ga", 0.0, 0.5, 0.3694], ["Ga", 0.1667, 0.8333, 0.3694], ["Ga", 0.0, 0.0, 0.3694], ["Ga", 0.1667, 0.3333, 0.3694], ["Ga", 0.3333, 0.6667, 0.3694], ["Ga", 0.3333, 0.1667, 0.3694], ["Ga", 0.5, 0.5, 0.3694], ["Ga", 0.6667, 0.8333, 0.3694], ["Ga", 0.5, 0.0, 0.3694], ["Ga", 0.6667, 0.3333, 0.3694], ["Ga", 0.8333, 0.6667, 0.3694], ["Ga", 0.8333, 0.1667, 0.3694], ["N", 0.1667, 0.6667, 0.356], ["N", 0.3333, 1.0, 0.356], ["N", 0.1667, 0.1667, 0.356], ["N", 0.3333, 0.5, 0.356], ["N", 0.5, 0.8333, 0.356], ["N", 0.5, 0.3333, 0.356], ["N", 0.6667, 0.6667, 0.356], ["N", 0.8333, 1.0, 0.356], ["N", 0.6667, 0.1667, 0.356], ["N", 0.8333, 0.5, 0.356], ["N", 0.0, 0.8333, 0.356], ["N", 1.0, 0.3333, 0.356], ["H", 0.3333, 1.0, 0.3347], ["H", 0.1667, 0.1667, 0.3347], ["H", 0.3333, 0.5, 0.3347], ["H", 0.5, 0.8333, 0.3347], ["H", 0.6667, 0.6667, 0.3347], ["H", 0.6667, 0.1667, 0.3347], ["H", 0.8333, 0.5, 0.3347], ["H", 0.0, 0.8333, 0.3347], ["H", 1.0, 0.3333, 0.3347], ["Ga", 0.0031, 0.5009, 0.0066], ["Ga", 0.1689, 0.8338, 0.9973], ["Ga", 0.9985, 0.9952, 0.0039], ["Ga", 0.1707, 0.3393, 0.0016], ["Ga", 0.3371, 0.6667, 0.9995], ["Ga", 0.3339, 0.1668, 0.9994], ["Ga", 0.5047, 0.5068, 0.9992], ["Ga", 0.6664, 0.8333, 0.9994], ["Ga", 0.5013, 0.9973, 0.0], ["Ga", 0.6658, 0.327, 0.9999], ["Ga", 0.8248, 0.6545, 0.9983], ["Ga", 0.8451, 0.1707, 0.9953], ["N", 0.1703, 0.6683, 0.0135], ["N", 0.3318, 0.9992, 0.0139], ["N", 0.1648, 0.1657, 0.0129], ["N", 0.3378, 0.5026, 0.0143], ["N", 0.5033, 0.8335, 0.0142], ["N", 0.5026, 0.3375, 0.0131], ["N", 0.671, 0.6705, 0.0137], ["N", 0.8341, 0.9995, 0.0123], ["N", 0.6744, 0.1626, 0.0129], ["N", 0.8332, 0.4948, 0.0138], ["N", 0.9969, 0.8255, 0.0114], ["N", 0.0023, 0.3339, 0.0143], ["Ga", 0.1694, 0.6688, 0.0546], ["Ga", 0.3336, 0.0001, 0.0539], ["Ga", 0.1678, 0.1672, 0.0545], ["Ga", 0.3351, 0.5014, 0.0544], ["Ga", 0.5008, 0.8341, 0.0542], ["Ga", 0.5004, 0.3344, 0.0537], ["Ga", 0.6668, 0.6673, 0.054], ["Ga", 0.8316, 0.0, 0.0538], ["Ga", 0.6679, 0.1654, 0.0533], ["Ga", 0.8314, 0.4989, 0.0548], ["Ga", 0.9997, 0.8308, 0.0537], ["Ga", 0.9992, 0.3313, 0.0549], ["N", 0.0, 0.5, 0.0677], ["N", 0.1667, 0.8333, 0.0677], ["N", 0.0, 0.0, 0.0677], ["N", 0.1667, 0.3333, 0.0677], ["N", 0.3333, 0.6667, 0.0677], ["N", 0.3333, 0.1667, 0.0677], ["N", 0.5, 0.5, 0.0677], ["N", 0.6667, 0.8333, 0.0677], ["N", 0.5, 0.0, 0.0677], ["N", 0.6667, 0.3333, 0.0677], ["N", 0.8333, 0.6667, 0.0677], ["N", 0.8333, 0.1667, 0.0677], ["Ga", 0.0, 0.5, 0.1086], ["Ga", 0.1667, 0.8333, 0.1086], ["Ga", 0.0, 0.0, 0.1086], ["Ga", 0.1667, 0.3333, 0.1086], ["Ga", 0.3333, 0.6667, 0.1086], ["Ga", 0.3333, 0.1667, 0.1086], ["Ga", 0.5, 0.5, 0.1086], ["Ga", 0.6667, 0.8333, 0.1086], ["Ga", 0.5, 0.0, 0.1086], ["Ga", 0.6667, 0.3333, 0.1086], ["Ga", 0.8333, 0.6667, 0.1086], ["Ga", 0.8333, 0.1667, 0.1086], ["N", 0.1667, 0.6667, 0.122], ["N", 0.3333, 1.0, 0.122], ["N", 0.1667, 0.1667, 0.122], ["N", 0.3333, 0.5, 0.122], ["N", 0.5, 0.8333, 0.122], ["N", 0.5, 0.3333, 0.122], ["N", 0.6667, 0.6667, 0.122], ["N", 0.8333, 1.0, 0.122], ["N", 0.6667, 0.1667, 0.122], ["N", 0.8333, 0.5, 0.122], ["N", 0.0, 0.8333, 0.122], ["N", 1.0, 0.3333, 0.122], ["Ga", 0.1667, 0.6667, 0.1629], ["Ga", 0.3333, 1.0, 0.1629], ["Ga", 0.1667, 0.1667, 0.1629], ["Ga", 0.3333, 0.5, 0.1629], ["Ga", 0.5, 0.8333, 0.1629], ["Ga", 0.5, 0.3333, 0.1629], ["Ga", 0.6667, 0.6667, 0.1629], ["Ga", 0.8333, 1.0, 0.1629], ["Ga", 0.6667, 0.1667, 0.1629], ["Ga", 0.8333, 0.5, 0.1629], ["Ga", 0.0, 0.8333, 0.1629], ["Ga", 1.0, 0.3333, 0.1629], ["N", 0.0, 0.5, 0.1763], ["N", 0.1667, 0.8333, 0.1763], ["N", 0.0, 0.0, 0.1763], ["N", 0.1667, 0.3333, 0.1763], ["N", 0.3333, 0.6667, 0.1763], ["N", 0.3333, 0.1667, 0.1763], ["N", 0.5, 0.5, 0.1763], ["N", 0.6667, 0.8333, 0.1763], ["N", 0.5, 0.0, 0.1763], ["N", 0.6667, 0.3333, 0.1763], ["N", 0.8333, 0.6667, 0.1763], ["N", 0.8333, 0.1667, 0.1763], ["Ga", 0.0, 0.5, 0.2172], ["Ga", 0.1667, 0.8333, 0.2172], ["Ga", 0.0, 0.0, 0.2172], ["Ga", 0.1667, 0.3333, 0.2172], ["Ga", 0.3333, 0.6667, 0.2172], ["Ga", 0.3333, 0.1667, 0.2172], ["Ga", 0.5, 0.5, 0.2172], ["Ga", 0.6667, 0.8333, 0.2172], ["Ga", 0.5, 0.0, 0.2172], ["Ga", 0.6667, 0.3333, 0.2172], ["Ga", 0.8333, 0.6667, 0.2172], ["Ga", 0.8333, 0.1667, 0.2172], ["N", 0.1667, 0.6667, 0.2306], ["N", 0.3333, 1.0, 0.2306], ["N", 0.1667, 0.1667, 0.2306], ["N", 0.3333, 0.5, 0.2306], ["N", 0.5, 0.8333, 0.2306], ["N", 0.5, 0.3333, 0.2306], ["N", 0.6667, 0.6667, 0.2306], ["N", 0.8333, 1.0, 0.2306], ["N", 0.6667, 0.1667, 0.2306], ["N", 0.8333, 0.5, 0.2306], ["N", 0.0, 0.8333, 0.2306], ["N", 1.0, 0.3333, 0.2306], ["H", 0.3333, 1.0, 0.2519], ["H", 0.1667, 0.1667, 0.2519], ["H", 0.3333, 0.5, 0.2519], ["H", 0.5, 0.8333, 0.2519], ["H", 0.6667, 0.6667, 0.2519], ["H", 0.6667, 0.1667, 0.2519], ["H", 0.8333, 0.5, 0.2519], ["H", 0.0, 0.8333, 0.2519], ["H", 1.0, 0.3333, 0.2519], ["O", 0.4753, 0.2122, 0.8749], ["Mg", 0.2944, 0.3309, 0.6425], ["Si", 0.3366, 0.8294, 0.9483], ["Si", 0.9902, 0.3248, 0.6388], ["O", 0.4105, 0.4672, 0.7924], ["N", 0.0603, 0.7751, 0.7328], ["Si", 0.5024, 0.6892, 0.9473], ["Mg", 0.6538, 0.3935, 0.6965], ["Mg", 0.4837, 0.6706, 0.6416], ["N", 0.1947, 0.854, 0.6252], ["O", 0.4065, 0.073, 0.7204], ["N", 0.6651, 0.6892, 0.7972], ["O", 0.3864, 0.8575, 0.6635], ["O", 0.5701, 0.0339, 0.7667], ["Mg", 0.3563, 0.3579, 0.9425], ["Si", 0.133, 0.1988, 0.7442], ["Mg", 0.494, 0.6328, 0.7655], ["O", 0.1947, 0.963, 0.9111], ["N", 0.4718, 0.9907, 0.9606], ["Mg", 0.583, 0.5684, 0.8862], ["Si", 0.65, 0.5445, 0.9404], ["O", 0.2025, 0.7765, 0.8057], ["Mg", 0.8458, 0.8189, 0.6434], ["N", 0.0901, 0.1767, 0.7781], ["N", 0.4996, 0.6992, 0.6848], ["N", 0.0363, 0.4067, 0.9187], ["Si", 0.7835, 0.7216, 0.7703], ["O", 0.5158, 0.1464, 0.9191], ["Mg", 0.0317, 0.3993, 0.845], ["Mg", 0.373, 0.015, 0.8924], ["O", 0.987, 0.0311, 0.8817], ["Si", 0.9407, 0.9214, 0.8533], ["Si", 0.4449, 0.8165, 0.6915], ["Mg", 0.1925, 0.9506, 0.8112], ["O", 0.9005, 0.7678, 0.8611], ["Si", 0.0337, 0.9956, 0.6907], ["Mg", 0.9023, 0.3156, 0.7365], ["N", 0.69, 0.2338, 0.7223], ["O", 0.3277, 0.8132, 0.9142], ["Si", 0.6331, 0.189, 0.7553], ["O", 0.6871, 0.7279, 0.7442], ["O", 0.6033, 0.4333, 0.8166], ["O", 0.326, 0.7728, 0.7147], ["N", 0.4862, 0.5863, 0.845], ["Mg", 0.4983, 0.1773, 0.6388], ["O", 0.3479, 0.7013, 0.7752], ["O", 0.545, 0.92, 0.8171], ["Mg", 0.3986, 0.9054, 0.7875], ["O", 0.943, 0.4589, 0.6253], ["N", 0.1777, 0.8104, 0.9587], ["O", 0.56, 0.5075, 0.6987], ["Si", 0.0792, 0.9103, 0.7518], ["N", 0.0423, 0.0019, 0.8256], ["Si", 0.5432, 0.542, 0.8144], ["Mg", 0.1913, 0.8308, 0.6991], ["N", 0.3389, 0.1726, 0.96], ["Mg", 0.1591, 0.0794, 0.9357], ["O", 0.7334, 0.67, 0.917], ["Si", 0.9729, 0.6167, 0.7484], ["Si", 0.0865, 0.8274, 0.9308], ["O", 0.6749, 0.8381, 0.6285], ["Si", 0.3597, 0.1384, 0.7478], ["Mg", 0.9833, 0.5133, 0.6842], ["O", 0.656, 0.8241, 0.9597], ["O", 0.5534, 0.2067, 0.6766], ["O", 0.7727, 0.286, 0.7746], ["Mg", 0.2453, 0.6131, 0.7397], ["O", 0.785, 0.9316, 0.8543], ["N", 0.3053, 0.151, 0.6287], ["O", 0.8446, 0.1826, 0.6268], ["O", 0.3145, 0.6797, 0.6252], ["O", 0.6678, 0.3575, 0.6231], ["O", 0.8237, 0.0154, 0.7996], ["Si", 0.3095, 0.5346, 0.8463], ["O", 0.3877, 0.0315, 0.8226], ["Si", 0.4765, 0.1479, 0.9518], ["N", 0.9986, 0.3471, 0.6736], ["O", 0.5046, 0.6853, 0.9133], ["O", 0.9651, 0.4868, 0.8726], ["O", 0.7656, 0.5676, 0.9642], ["Mg", 0.4443, 0.7815, 0.8874], ["O", 0.8339, 0.64, 0.6247], ["N", 0.5433, 0.401, 0.9208], ["N", 0.9167, 0.226, 0.8726], ["O", 0.0686, 0.1495, 0.6795], ["Mg", 0.6698, 0.8441, 0.8203], ["O", 0.2821, 0.4062, 0.6831], ["O", 0.0189, 0.6881, 0.9121], ["O", 0.8073, 0.4901, 0.6695], ["Si", 0.4248, 0.531, 0.7006], ["O", 0.5404, 0.0414, 0.623], ["Si", 0.5542, 0.1166, 0.7029], ["O", 0.062, 0.0258, 0.7265], ["O", 0.1444, 0.2361, 0.9223], ["Mg", 0.708, 0.1302, 0.9338], ["O", 0.2127, 0.3602, 0.8508], ["Mg", 0.5979, 0.3109, 0.8445], ["Mg", 0.8765, 0.612, 0.8827], ["Mg", 0.6959, 0.7337, 0.7048], ["Mg", 0.6748, 0.0156, 0.6427], ["Si", 0.1718, 0.9867, 0.6398], ["Mg", 0.8041, 0.8665, 0.9298], ["Si", 0.2021, 0.6401, 0.7947], ["O", 0.2797, 0.614, 0.8718], ["Si", 0.8429, 0.0536, 0.8795], ["Si", 0.0509, 0.298, 0.9416], ["N", 0.1433, 0.9555, 0.6747], ["N", 0.1346, 0.3434, 0.6246], ["Si", 0.81, 0.4877, 0.6361], ["O", 0.0185, 0.9643, 0.6252], ["N", 0.9433, 0.8792, 0.7735], ["O", 0.99, 0.8948, 0.944], ["N", 0.0769, 0.2946, 0.7264], ["Mg", 0.2183, 0.3414, 0.8037], ["O", 0.6553, 0.1753, 0.8327], ["O", 0.749, 0.297, 0.9053], ["Si", 0.1027, 0.3034, 0.6913], ["O", 0.2981, 0.2397, 0.7375], ["Si", 0.2471, 0.759, 0.6441], ["O", 0.5772, 0.9818, 0.6953], ["O", 0.083, 0.5751, 0.7681], ["N", 0.8942, 0.1816, 0.9573], ["O", 0.3758, 0.546, 0.7314], ["N", 0.3653, 0.6999, 0.9608], ["O", 0.481, 0.9542, 0.8686], ["Si", 0.9094, 0.3507, 0.894], ["Mg", 0.1171, 0.2398, 0.8819], ["N", 0.2409, 0.0057, 0.767], ["O", 0.8674, 0.8753, 0.6841], ["Si", 0.9732, 0.023, 0.7947], ["O", 0.7519, 0.9975, 0.9077], ["O", 0.6849, 0.4518, 0.8758], ["O", 0.9545, 0.5033, 0.7239], ["O", 0.6304, 0.2648, 0.9639], ["Si", 0.513, 0.0212, 0.8377], ["Mg", 0.7142, 0.105, 0.7994], ["Si", 0.5941, 0.3106, 0.8989], ["N", 0.1932, 0.5177, 0.8175], ["Mg", 0.6918, 0.4177, 0.7836], ["O", 0.518, 0.2434, 0.7622], ["O", 0.1842, 0.3713, 0.9641], ["N", 0.8259, 0.5916, 0.7646], ["Mg", 0.1444, 0.61, 0.902], ["N", 0.5104, 0.5462, 0.9598], ["O", 0.1361, 0.6746, 0.6686], ["O", 0.4642, 0.4993, 0.6264]]}, "definitions": "The barrier for holes is the channel's valence edge less the insulator's, and that for electrons is the insulator's conduction edge less the channel's. By our own rule, the glass's valence edge passes over one filled level for every 20 anions, which in oxides usually puts it 0.2 to 0.7 eV under the highest, and with nitrogen can put it further. Its conduction edge passes over up to as many empty levels that are spread over fewer than ten atoms.", "run_times": ["r²SCAN and HSE06 on the channel's crystal (4 atoms): 11 s on 16 vCPUs (Intel Xeon).", "melt, quench and vibrations of the glass with PET-MAD, 6 runs (129 atoms): 1,989 to 4,084 s each on 4 vCPUs (AMD EPYC).", "r²SCAN relaxation of the glass in the DFT code, 6 runs (129 atoms): 101 to 520 s each on 16 vCPUs (AMD EPYC, Intel Xeon).", "levels of the glass in the DFT code, once with HSE06 and twice with dielectric-dependent PBE0, 6 runs (129 atoms): 189 to 385 s each on 16 vCPUs (AMD EPYC, Intel Xeon).", "melt and quench of the insulator on the channel with PET-MAD, 10 runs (314 atoms): 998 to 2,123 s each on 16 vCPUs (AMD EPYC, Intel Xeon).", "r²SCAN relaxation of the stack in the DFT code, 10 runs (404 atoms): 343 to 2,618 s each on 16 vCPUs (AMD EPYC, Intel Xeon)."]}